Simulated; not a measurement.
{"formula": "Tl2CuMnBr5", "space_group": "Cmc2_1", "property": "electric field gradients and quadrupole couplings", "method": {"name": "r²SCAN+U+rVV10 (U = 1.7 eV on Mn)", "program": "dft", "known_error": "In our tests on 74 crystals, none a known magnet or with a U, 83 quadrupole couplings lay typically 10% from the measured ones, but small ones can be far off, and in four salts with nearly degenerate d orbitals Fe's Mössbauer splittings were mostly 1.6 to 3 times too large."}, "notes": ["The gradients are for atoms at rest. Vzz is the tensor's principal value of largest size. A coupling is the size of eQVzz/h, for the isotope's tabulated quadrupole moment Q (Stone, IAEA, INDC(NDS)-0833, 2021). A site's number counts its element's sites in the structure's order.", "Spin–orbit coupling is left out, which can move the gradients at and beside Tl. In our tests it moved some heavy elements' by next to nothing, and Bi's in Bi₂Se₃ by over half.", "We haven't compared a gradient at Tl1 and Tl2 with measurement, so the known error doesn't cover it.", "The gradients are those of the magnetic state, whose order, uneven filling of the orbitals or slight distortion can give a site a gradient or an asymmetry that the structure's symmetry forbids. Where it makes a site's atoms differ, the largest is given. An NQR line leaves out the hyperfine field of that order, which would split it.", "The remaining notes are on the crystal's structure and ground state.", "r²SCAN binds monovalent Cu in halides too weakly against divalent Cu and the metal, by 0.3 to 0.5 eV for each Cu atom in our tests against measurement. So it makes the real CuCl, CuBr and CuI unstable, and halides with less Cu too stable.", "In our tests on five chlorides and bromides, the gap in r²SCAN with a U was up to 1.5 eV too narrow.", "With spin–orbit coupling a gap in r²SCAN+U+rVV10 is usually too narrow, so it needn't be nearer the real one than the gap without.", "r²SCAN+U+rVV10 can choose the wrong magnetic order, or give one to a crystal that really has none."], "caution": "Some of these results are doubtful; see the notes after them.", "values": {"sites": {"Tl1": {"Vzz_1e21_V_per_m2": 7.78, "asymmetry": 0.95}, "Tl2": {"Vzz_1e21_V_per_m2": 7.66, "asymmetry": 0.63}, "Cu": {"Vzz_1e21_V_per_m2": 4.46, "asymmetry": 0.29, "Vzz_axis": "towards a neighbouring Br", "isotope": "63Cu", "quadrupole_coupling_size_MHz": 23.7, "highest_NQR_line_MHz": 12.0}, "Mn": {"Vzz_1e21_V_per_m2": -1.69, "asymmetry": 0.89, "isotope": "55Mn", "quadrupole_coupling_size_MHz": 13.5, "highest_NQR_line_MHz": 3.63}, "Br1": {"Vzz_1e21_V_per_m2": -8.31, "asymmetry": 0.9, "isotope": "79Br", "quadrupole_coupling_size_MHz": 62.1, "highest_NQR_line_MHz": 35.0}, "Br2": {"Vzz_1e21_V_per_m2": -14.0, "asymmetry": 0.5, "isotope": "79Br", "quadrupole_coupling_size_MHz": 105, "highest_NQR_line_MHz": 54.5}, "Br3": {"Vzz_1e21_V_per_m2": 3.9, "asymmetry": 0.83, "isotope": "79Br", "quadrupole_coupling_size_MHz": 29.1, "highest_NQR_line_MHz": 16.1}, "Br4": {"Vzz_1e21_V_per_m2": 7.84, "asymmetry": 0.96, "isotope": "79Br", "quadrupole_coupling_size_MHz": 58.5, "highest_NQR_line_MHz": 33.4}, "Br5": {"Vzz_1e21_V_per_m2": 8.52, "asymmetry": 0.9, "isotope": "79Br", "quadrupole_coupling_size_MHz": 63.6, "highest_NQR_line_MHz": 35.9}}}, "structure": {"cell": {"a": 4.069, "b": 18.501, "c": 13.565}, "sites": [["Tl", "4a", 0, 0.122, 0], ["Tl", "4a", 0, 0.1253, 0.3651], ["Cu", "4a", 0, 0.4461, 0.2743], ["Mn", "4a", 0, 0.1968, 0.6735], ["Br", "4a", 0, 0.0497, 0.675], ["Br", "4a", 0, 0.3021, 0.0415], ["Br", "4a", 0, 0.3067, 0.3128], ["Br", "4a", 0, 0.3403, 0.6807], ["Br", "4a", 0, 0.5022, 0.4311]], "relaxed_in": "r²SCAN+U+rVV10 (U = 1.7 eV on Mn)", "starting_structure": "a calculated one from the Alexandria database"}, "ground_state": {"method": "r²SCAN+U+rVV10", "program": "dft", "energy_above_hull_meV_per_atom": 24, "magnetic_order": "antiferromagnetic"}, "notes_on_the_results": {"notes": ["By Löwdin's projections, Cu's d orbitals hold 9.90 electrons, and dxy + dx²−y² − (dxz + dyz)/2 − dz² is 0.00, with z along the axis of Vzz. These counts move charge from anions to cations, so they compare only between sites with like neighbours, and to about 0.03 electron. A positive imbalance makes Vzz more positive, but uneven p orbitals, which aren't counted, often outweigh it.", "Where the asymmetry is near 1, Vzz's sign and axis say little.", "The remaining notes are on the crystal's structure and ground state.", "The crystal's relaxation moved far from the starting structure."]}, "run_times": {"this_property": ["r²SCAN+U+rVV10 single point with electric field gradients (18 atoms, 80 k-points, spin-polarised): 92 s on 16 vCPUs (Intel Xeon).", "r²SCAN+U+rVV10 single point (18 atoms, 80 k-points, spin-polarised): 84 s on 16 vCPUs (Intel Xeon).", "Together these used 47 vCPU-minutes."]}}